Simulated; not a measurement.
{"formula": "KNO3", "space_group": "R3m", "property": "electronic permittivity and Born charges", "method": {"name": "HSE06 perturbation theory, with the ions held, on the structure from r²SCAN", "program": "dft", "known_error": "In our tests of HSE06 on 19 crystals without moments, the electronic permittivity was typically 2% from the measured one, and at worst 35% too low."}, "notes": ["The indices and the reflectance, at normal incidence, hold well below the gap and above the vibrations, and the polarisability is by Clausius and Mossotti's relation. A single permittivity is a mean over directions, and the single index and the reflectance follow from the mean electronic permittivity. The principal indices are listed lowest first, and the birefringence is their spread.", "Tensors have x along a and y in the plane of a and b, and a Born tensor is that of the atom at its site's listed position, with a row for each direction of the field.", "The structure's stability wasn't tested in HSE06.", "The remaining notes are on the crystal's structure and ground state.", "The gap in r²SCAN is typically 20 to 30% too narrow, by our tests."], "values": {"electronic_permittivity": 2.14, "refractive_index": 1.46, "principal_refractive_indices": [1.328, 1.525, 1.525], "birefringence": 0.197, "reflectance_below_the_gap": 0.035, "electronic_polarisability_Å3_per_formula_unit": 4.96, "electronic_permittivity_tensor": [[2.32, 0, 0], [0, 2.32, 0], [0, 0, 1.76]], "born_charges_e": [{"site": "K", "mean": 1.2, "tensor": [[1.26, 0, 0], [0, 1.26, 0], [0, 0, 1.09]]}, {"site": "N", "mean": 1.97, "tensor": [[2.87, 0, 0], [0, 2.87, 0], [0, 0, 0.18]]}, {"site": "O", "mean": -1.06, "tensor": [[-1.67, 0.51, -0.02], [0.51, -1.08, 0.01], [-0.02, 0.01, -0.43]]}]}, "measured": ["Measured on KNO3 (Pnma): refractive index 1.335 (at 589 nm, lower of two listed indices).", "Measured on KNO3 (niter, Pnma): size of the birefringence 0.172 (single crystal, at 589 nm).", "Measured on KNO3 (orthorhombic nitre, Pnma): size of the birefringence 0.17 (at 589 nm)."], "structure": {"cell": {"a": 5.446, "c": 8.827}, "sites": [["K", "3a", 0, 0, 0], ["N", "3a", 0, 0, 0.4362], ["O", "9b", 0.1329, 0.8671, 0.4348]], "relaxed_in": "r²SCAN", "starting_structure": "a measured one from the Crystallography Open Database"}, "ground_state": {"method": "r²SCAN", "program": "dft", "energy_above_hull_meV_per_atom": 0, "magnetic_order": "none"}, "run_times": {"this_property": ["HSE06 single point (5 atoms, 50 k-points): 5 s on 16 vCPUs (AMD EPYC).", "HSE06 DFPT permittivity and Born charges with their ground state (5 atoms, 50 k-points, further k-points of its own for the field's response): 9 s on 16 vCPUs (AMD EPYC).", "Together these used 3.7 vCPU-minutes."]}}